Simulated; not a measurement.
{"formula": "Er3Ni6Ga2", "space_group": "Im-3m", "property": "optical response and colour of a metal", "method": {"name": "r²SCAN", "program": "our DFT code", "known_error": "In our tests on 21 metals, its reflectance near 633 nm missed the measured one by 4 percentage points in the median, but by 19 to 28 in copper, TiN and AuAl₂, and in an earlier test by 38 in VN."}, "notes": ["The spectrum is that of independent particles, without local fields or spin–orbit coupling. The free electrons' damping isn't calculated, but taken as 0.1 eV. The transitions between bands are smeared by 0.1 eV, and their lifetimes, which would smooth peaks and dips, are left out.", "A reflectance is a flat surface's at normal incidence, and the colour is that of its mirror reflection in daylight. They and ε are means over polarisations. The film is free-standing and has that mean ε, and the sunlight is AM1.5G. The sphere is far smaller than the wavelength, and a value for a range is a mean over photon energy.", "The 4f electrons of Er are held in the core, so every transition from or to them is missing.", "The lowest plasmon is taken as the first energy at which ε₁ rises through zero with an ε₂ under 2, or under 5 if that zero is sharp. The strongest peak of energy loss can lie far higher. Over 8 eV ε₁ often grazes zero, so the plasmon can be many eV wide, and another zero could have counted. Its energy hasn't been tested against measurement.", "The remaining notes are on the crystal's structure and ground state.", "Er is calculated as trivalent, with its 4f electrons held in the core, so their moment and levels are left out. Its PAW file is pslibrary's, regenerated with an added f projector that was set by agreement with VASP."], "values": {"unscreened_plasma_energy_of_free_electrons_eV": 2.26, "lowest_plasmon_eV": 14.72, "interband_onset_eV": null, "reflectance_percent": {"450 nm": 53, "550 nm": 66, "633 nm": 70, "650 nm": 70}, "permittivity_at_633_nm": {"ε1": -15, "ε2": 29}, "interband_ε2": {"0.5 eV": 91, "0.75 eV": 67, "1 eV": 35, "1.25 eV": 26, "1.5 eV": 27, "2 eV": 26, "3 eV": 10, "5 eV": 6.0}, "plasmonic_quality_−ε1/ε2_at_633_nm": 0.52, "colour_CIELAB": {"L*": 85, "a*": -2, "b*": 11, "C*": 11}, "sunlight_absorbed_by_an_opaque_piece_percent": 38, "daylight_through_a_10_nm_film_percent": 21, "absorption_of_a_small_sphere_in_water_um2_per_um3": {"400 to 700 nm": 18, "700 to 1350 nm": 4.3}, "mean_interband_ε2_from_800_to_2500_nm": 47}, "structure": {"cell": {"a": 8.77}, "sites": [["Er", "12e", 0.293, 0, 0], ["Ni", "24h", 0, 0.3364, 0.3364], ["Ga", "8c", 0.25, 0.25, 0.25]], "relaxed_in": "r²SCAN", "starting_structure": "a calculated one from the Materials Project"}, "ground_state": {"method": "r²SCAN", "program": "our DFT code", "energy_above_hull_meV_per_atom": 0, "magnetic_order_without_4f_moments": "none"}, "notes_on_the_results": {"notes": ["The mean ε₁ first rises through zero at 0.33 eV, but with an ε₂ of 92 that is too damped to count as a plasmon. The lowest zero that is sharp, or has little loss, is the plasmon at 14.72 eV.", "Up to 8 eV, the mean ε₂ of the transitions between bands has local peaks of 45 at 1.8 eV, 7.2 at 5.2 eV and 4.7 at 6.9 eV. It is already over 1 at 0.3 eV, the lowest energy that is looked at, so no onset is given. A clear window, in which it stays under 1 just above the plasmon, is looked for only where the plasmon lies under 5 eV.", "Between 0.5 and 5 eV, a small sphere of it in water absorbs with its most prominent peak at 4.68 eV, where its cross-section for each volume is 82 μm² per μm³ and ε is −1.8 + 5.6i. The sphere's plasmon needs ε₁ near −3.5 and a small ε₂."]}, "run_times": {"this_property": ["Our DFT code, r²SCAN single point with independent-particle optics (22 atoms, 6×6×6 k-mesh, 360 bands, k·p interpolation between the k-points): 4.0 min on 4 vCPUs (AMD EPYC)."]}}